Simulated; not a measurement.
{"formula": "Eu2TeI2", "space_group": "R-3m", "property": "relaxed structure and formation energy", "method": {"name": "r²SCAN+rVV10", "program": "our DFT code", "known_error": "On layered crystals in our tests, it missed measured formation enthalpies by 0.08 eV per atom and volumes by 1.9% on average. Its competing phases and elements may have used any of our builds. Put on one zero, their energies agreed within 0.13 meV per atom in nine of ten, but about one magnetic run in fifty ended in another state."}, "notes": ["A learned potential took the relaxation's first steps, and DFT finished it. No distortion of lower symmetry was looked for, except any that an order of spins or orbitals brings, so the crystal may be unstable against one.", "The values with spin–orbit coupling rest on a further run, with no atom moved and the spins started along c. All the others leave it out. In our tests on six compounds, our DFT code and VASP differed by 0.01 eV per atom on average in the coupling's effect on the formation energy.", "The hull is built from a list of measured and predicted phases of these elements, in the same method. Most of those were relaxed by a learned potential and then loosely by DFT, which in a few left the potential's cell as it was.", "Our list of phases has no other structure of this formula, so none was compared.", "r²SCAN can make the volume of a compound of divalent Eu 5% too small.", "Its two gaps alone don't show whether spin–orbit coupling has inverted the bands.", "With spin–orbit coupling a gap in r²SCAN+rVV10 is usually too narrow, unless the bands are inverted, so it needn't be nearer the real one than the gap without.", "r²SCAN+rVV10 can choose the wrong magnetic order, or give one to a crystal that really has none."], "caution": "Some of these results are doubtful; see the notes after them.", "structure": {"cell": {"a": 4.619, "c": 32.3}, "sites": [["Eu", "6c", 0, 0, 0.3918], ["Te", "3a", 0, 0, 0], ["I", "6c", 0, 0, 0.2184]], "relaxed_in": "r²SCAN+rVV10", "before_relaxation": {"source": "a calculated one from the Alexandria database", "space_group": "R-3m", "cell": {"a": 4.673, "c": 34.295}, "sites": [["Eu", "6c", 0, 0, 0.3885], ["Te", "3a", 0, 0, 0], ["I", "6c", 0, 0, 0.2251]]}}, "values": {"formation_energy_eV_per_atom": -1.893, "energy_above_hull_meV_per_atom": 9, "cohesive_energy_eV_per_atom": 3.93, "band_gap_eV": 0.34, "gap_is_direct": false, "least_direct_gap_eV": 0.45, "density_g_per_cm3": 5.72, "volume_Å3_per_atom": 39.79, "magnetic_order": "ferromagnetic", "kind_of_order_is_decided_in_this_method": false, "net_moment_μB_per_formula_unit": 14.0, "formation_energy_with_spin_orbit_eV_per_atom": -1.876, "band_gap_with_spin_orbit_eV": 0.18, "dimensions_of_bonding": 2, "is_polar": false, "nearest_neighbours_Å": {"Eu–I": 3.23, "Eu–Te": 3.27}, "neighbours": {"Eu": "3 I at 3.23 Å and 3 Te at 3.27 Å [EuI₃Te₃ octahedron]", "Te": "6 Eu at 3.27 Å", "I": "3 Eu at 3.23 Å"}, "lowest_mixture_of_other_formulas": [{"formula": "EuI2", "space_group": "Pnma", "share_of_atoms": 0.6, "formation_energy_eV_per_atom": -1.856, "structure_is_from": "the Materials Project"}, {"formula": "EuTe", "space_group": "Fm-3m", "share_of_atoms": 0.4, "formation_energy_eV_per_atom": -1.973, "structure_is_from": "the Materials Project"}], "energy_above_that_mixture_meV_per_atom": 9}, "notes_on_the_results": {"notes": ["Through its 3 Te and 3 I, Eu shares edges with 9 Eu, and corners with 3 Eu (Eu–Te–Eu 180°).", "The strongest bonds, judged by their lengths, form layers, and the shortest contact between those is I–I at 4.28 Å.", "The formation energy is relative to distorted bcc Eu (antiferromagnetic in r²SCAN+rVV10), trigonal Te and solid I₂.", "The magnetic order is undecided, since the lowest states are too close to rank with confidence.", "The band gap is indirect, from Γ to the zone-boundary point k = (0, 0.5, 1). Both edges of the gap belong to the majority spin. The least direct gap within one spin lies at the zone-boundary point k = (0, 0.5, 1). r²SCAN puts europium's filled 4f states too high, so the real gap may be much wider than r²SCAN's. Here k is in the reciprocal axes of the conventional cell."]}, "run_times": {"relaxation_and_ground_state": ["The learned potential PET-OMat, first guess at the structure, which DFT may not use (5 atoms): 8 s on 4 vCPUs (Intel Xeon).", "Our DFT code, r²SCAN+rVV10 single point, 10 runs (spin-polarised): from 8 s (5 atoms, 50 k-points) to 15 s (5 atoms, 256 k-points) on 4 vCPUs (AMD EPYC), summing to 99 s.", "Our DFT code, r²SCAN+rVV10 single point, 5 runs (spin-polarised, light settings): from 6 s (10 atoms, 50 k-points) to 17 s (20 atoms, 36 k-points) on 16 vCPUs (AMD EPYC), summing to 47 s.", "Our DFT code, r²SCAN+rVV10 relaxation, 3 runs (spin-polarised): from 11 s (5 atoms, 242 k-points, 2 steps) to 19 s (10 atoms, 121 k-points, 2 steps) on 16 vCPUs, summing to 43 s.", "Our DFT code, r²SCAN+rVV10 single point with band energies (5 atoms, 242 k-points, bands at 95 k-points, spin-polarised): 11 s on 16 vCPUs (AMD EPYC).", "Our DFT code, r²SCAN+rVV10 single point with band energies, 2 runs (5 atoms, spin-polarised): 11 s (81 k-points, bands at 9 k-points) and 18 s (242 k-points, bands at 34 k-points) on 4 vCPUs (AMD EPYC).", "Our DFT code, r²SCAN+rVV10+SOC single point with band energies (5 atoms, 81 k-points, bands at 9 k-points): 24 s on 4 vCPUs (AMD EPYC).", "Our DFT code, r²SCAN+rVV10+SOC single point with band energies (5 atoms, 81 k-points, with a search for the band edges over many further k-points): 13 s on 16 vCPUs (AMD EPYC).", "Together these used 41 vCPU-minutes."]}}